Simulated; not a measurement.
{"formula": "ZrRuRhZn", "space_group": "Pmmm", "property": "Bader charges", "method": {"name": "r²SCAN, with Bader's analysis of the density", "program": "our DFT code", "known_error": "In our tests on over 100 crystals, our DFT code's and VASP's mean charges of an element differed by 0.01 e in the median, and by about 0.3 e at most, in perchlorates, where our DFT code's match a calculation with all the electrons."}, "notes": ["A Bader charge is not an oxidation state: in a salt it's usually smaller, and in an alloy it also counts how the atoms share the space.", "Our own script averages the atoms' charges, and gives any maximum of the density on a bond between two like atoms of a non-metal or metalloid to those atoms.", "Electrons between the atoms, as in an electride, count as an atom's unless the density has a maximum there."], "structure": {"cell": {"a": 3.351, "b": 4.249, "c": 4.268}, "sites": [["Zr", "1a", 0, 0, 0], ["Ru", "1f", 0.5, 0.5, 0], ["Rh", "1d", 0.5, 0, 0.5], ["Zn", "1g", 0, 0.5, 0.5]], "relaxed_in": "r²SCAN", "starting_structure": "a calculated one from the Alexandria database"}, "values": {"mean_charges_e": {"Zr": 1.62, "Ru": -0.85, "Rh": -0.96, "Zn": 0.19}, "mean_basin_volumes_Å3": {"Zr": 12.1, "Ru": 18.3, "Rh": 18.2, "Zn": 12.2}}, "ground_state": {"method": "r²SCAN", "program": "our DFT code", "energy_above_hull_meV_per_atom": 34, "magnetic_order": "none"}, "run_times": {"this_property": ["Our DFT code, r²SCAN single point with Bader charges (4 atoms, 3,388 k-points): 39 s on 4 vCPUs (AMD EPYC)."]}}